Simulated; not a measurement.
{"material": "amorphous Sr₀.₇Ta₀.₃O₁.₄₅ on GaN", "family": "amorphous insulators on GaN and silicon carbide", "design": {"channel": "GaN", "host": "Sr", "guest": "Ta", "share": 0.3, "nitrogen": 0}, "what": "one periodic stack of amorphous Sr₀.₇Ta₀.₃O₁.₄₅ and GaN(0001), with two interfaces", "formula": "Ga120Sr28Ta12H18N120O67", "method": "Quenched from the melt with the learned potential PET-MAD, and partly relaxed in r²SCAN with the channel's inner planes held. The barriers use this stack's line-up, HSE06 edges for the channel, and dielectric-dependent PBE0 edges for the vibrating glass. The channel is two mirrored halves, whose backs are capped with hydrogen and face each other across a gap.", "check_against_measurements": {"summary": "Barriers for holes were compared with 18 photoemission values from three groups, mostly of simple oxides on GaN. A change of insulator within one group's values was 0.63 eV off, against 1.03 eV for predicting no change, but among the metal oxides alone it was hardly better than predicting no change. Barriers for electrons failed the same check (1.6 eV off, no better than no change), and oxynitrides, the interface's own dipole and the other properties are unchecked.", "properties": {"barrier for holes": {"bar": "missed, with an error in a change of 0.63 eV, where 0.5 was allowed and predicting no change gives 1.03", "least_change_taken_as_resolved": "0.65 eV"}}, "failed": {"barrier for electrons": "an error in a change of 1.63 eV, against a bar of 0.50 and 1.60 for predicting no change"}}, "known_limit": "Against 12 measured cases on GaN and SiC, ten of this method's conduction edges were within about 0.8 eV, as often high as low. MgO's was about 3 eV too low, and that of an oxide of Al and Ti 1.5 eV too high. So a change in the barrier for electrons between insulators was no better than predicting none.", "caveats": ["By our own rule, a cell is partly crystallised if its cations' strongest Bragg peak is over half a perfect crystal's. Glassy ones have 0.15 to 0.4 of it, and some lie between.", "The hybrid's gaps of these glasses can miss those of real films by about 2 eV either way. Silica's is 9.9 eV against a measured 8.9 (Afanas'ev and Stesmans, 2000), and MgO's barriers on GaN are 2.3 eV for holes and 0.1 for electrons, against a measured 1.2 and 2.8 (Supardan and colleagues, 2019)."], "quench_ps": 13.8, "partly_crystallised": false, "strongest_bragg_peak_of_the_cations": 0.312, "barriers_ev": {"electrons": 1.706, "holes": 0.637}, "r2scan_gap_at_one_k_point_ev": 1.67, "largest_force_left_ev_angstrom": 0.209, "structure_from_learned_potential": {"lattice_angstrom": [[9.567, 5.524, 0.0], [-9.567, 5.524, 0.0], [0.0, 0.0, 50.94]], "sites_fractional": [["Ga", 0.9973, 0.4996, 0.5518], ["Ga", 0.1671, 0.8336, 0.5425], ["Ga", 0.0005, 0.9948, 0.5537], ["Ga", 0.1673, 0.3335, 0.5525], ["Ga", 0.3341, 0.6677, 0.5497], ["Ga", 0.326, 0.1624, 0.5545], ["Ga", 0.5026, 0.501, 0.5542], ["Ga", 0.6623, 0.8337, 0.5512], ["Ga", 0.5036, 0.0039, 0.5502], ["Ga", 0.6652, 0.3381, 0.5505], ["Ga", 0.8308, 0.6641, 0.5512], ["Ga", 0.8338, 0.167, 0.5443], ["N", 0.1644, 0.6634, 0.538], ["N", 0.3354, 0.0014, 0.5378], ["N", 0.1624, 0.1634, 0.5393], ["N", 0.3341, 0.501, 0.5388], ["N", 0.4982, 0.8353, 0.5372], ["N", 0.4933, 0.3289, 0.5394], ["N", 0.6675, 0.6698, 0.5387], ["N", 0.8344, 0.9991, 0.5389], ["N", 0.668, 0.1706, 0.5376], ["N", 0.834, 0.5002, 0.5374], ["N", 0.9983, 0.8308, 0.5375], ["N", 0.0002, 0.336, 0.5383], ["Ga", 0.1664, 0.6641, 0.4989], ["Ga", 0.3358, 0.0033, 0.4992], ["Ga", 0.1664, 0.1661, 0.5011], ["Ga", 0.3343, 0.4995, 0.5006], ["Ga", 0.5001, 0.8335, 0.4995], ["Ga", 0.4981, 0.333, 0.501], ["Ga", 0.6658, 0.666, 0.5005], ["Ga", 0.8337, 0.9978, 0.4997], ["Ga", 0.6658, 0.1678, 0.499], ["Ga", 0.8335, 0.5001, 0.4998], ["Ga", 0.9971, 0.833, 0.4991], ["Ga", 0.0024, 0.3354, 0.4995], ["N", 0.0, 0.5, 0.4872], ["N", 0.1667, 0.8333, 0.4872], ["N", 0.0, 0.0, 0.4872], ["N", 0.1667, 0.3333, 0.4872], ["N", 0.3333, 0.6667, 0.4872], ["N", 0.3333, 0.1667, 0.4872], ["N", 0.5, 0.5, 0.4872], ["N", 0.6667, 0.8333, 0.4872], ["N", 0.5, 0.0, 0.4872], ["N", 0.6667, 0.3333, 0.4872], ["N", 0.8333, 0.6667, 0.4872], ["N", 0.8333, 0.1667, 0.4872], ["Ga", 0.0, 0.5, 0.4488], ["Ga", 0.1667, 0.8333, 0.4488], ["Ga", 0.0, 0.0, 0.4488], ["Ga", 0.1667, 0.3333, 0.4488], ["Ga", 0.3333, 0.6667, 0.4488], ["Ga", 0.3333, 0.1667, 0.4488], ["Ga", 0.5, 0.5, 0.4488], ["Ga", 0.6667, 0.8333, 0.4488], ["Ga", 0.5, 0.0, 0.4488], ["Ga", 0.6667, 0.3333, 0.4488], ["Ga", 0.8333, 0.6667, 0.4488], ["Ga", 0.8333, 0.1667, 0.4488], ["N", 0.1667, 0.6667, 0.4363], ["N", 0.3333, 1.0, 0.4363], ["N", 0.1667, 0.1667, 0.4363], ["N", 0.3333, 0.5, 0.4363], ["N", 0.5, 0.8333, 0.4363], ["N", 0.5, 0.3333, 0.4363], ["N", 0.6667, 0.6667, 0.4363], ["N", 0.8333, 1.0, 0.4363], ["N", 0.6667, 0.1667, 0.4363], ["N", 0.8333, 0.5, 0.4363], ["N", 0.0, 0.8333, 0.4363], ["N", 1.0, 0.3333, 0.4363], ["Ga", 0.1667, 0.6667, 0.3978], ["Ga", 0.3333, 1.0, 0.3978], ["Ga", 0.1667, 0.1667, 0.3978], ["Ga", 0.3333, 0.5, 0.3978], ["Ga", 0.5, 0.8333, 0.3978], ["Ga", 0.5, 0.3333, 0.3978], ["Ga", 0.6667, 0.6667, 0.3978], ["Ga", 0.8333, 1.0, 0.3978], ["Ga", 0.6667, 0.1667, 0.3978], ["Ga", 0.8333, 0.5, 0.3978], ["Ga", 0.0, 0.8333, 0.3978], ["Ga", 1.0, 0.3333, 0.3978], ["N", 0.0, 0.5, 0.3853], ["N", 0.1667, 0.8333, 0.3853], ["N", 0.0, 0.0, 0.3853], ["N", 0.1667, 0.3333, 0.3853], ["N", 0.3333, 0.6667, 0.3853], ["N", 0.3333, 0.1667, 0.3853], ["N", 0.5, 0.5, 0.3853], ["N", 0.6667, 0.8333, 0.3853], ["N", 0.5, 0.0, 0.3853], ["N", 0.6667, 0.3333, 0.3853], ["N", 0.8333, 0.6667, 0.3853], ["N", 0.8333, 0.1667, 0.3853], ["Ga", 0.0, 0.5, 0.3469], ["Ga", 0.1667, 0.8333, 0.3469], ["Ga", 0.0, 0.0, 0.3469], ["Ga", 0.1667, 0.3333, 0.3469], ["Ga", 0.3333, 0.6667, 0.3469], ["Ga", 0.3333, 0.1667, 0.3469], ["Ga", 0.5, 0.5, 0.3469], ["Ga", 0.6667, 0.8333, 0.3469], ["Ga", 0.5, 0.0, 0.3469], ["Ga", 0.6667, 0.3333, 0.3469], ["Ga", 0.8333, 0.6667, 0.3469], ["Ga", 0.8333, 0.1667, 0.3469], ["N", 0.1667, 0.6667, 0.3343], ["N", 0.3333, 1.0, 0.3343], ["N", 0.1667, 0.1667, 0.3343], ["N", 0.3333, 0.5, 0.3343], ["N", 0.5, 0.8333, 0.3343], ["N", 0.5, 0.3333, 0.3343], ["N", 0.6667, 0.6667, 0.3343], ["N", 0.8333, 1.0, 0.3343], ["N", 0.6667, 0.1667, 0.3343], ["N", 0.8333, 0.5, 0.3343], ["N", 0.0, 0.8333, 0.3343], ["N", 1.0, 0.3333, 0.3343], ["H", 0.3333, 1.0, 0.3143], ["H", 0.1667, 0.1667, 0.3143], ["H", 0.3333, 0.5, 0.3143], ["H", 0.5, 0.8333, 0.3143], ["H", 0.6667, 0.6667, 0.3143], ["H", 0.6667, 0.1667, 0.3143], ["H", 0.8333, 0.5, 0.3143], ["H", 0.0, 0.8333, 0.3143], ["H", 1.0, 0.3333, 0.3143], ["Ga", 0.9972, 0.5025, 0.9997], ["Ga", 0.1703, 0.8354, 0.0075], ["Ga", 0.9981, 0.0048, 0.9966], ["Ga", 0.1689, 0.3352, 0.9974], ["Ga", 0.3325, 0.6642, 0.9994], ["Ga", 0.3254, 0.1591, 0.9977], ["Ga", 0.4934, 0.4974, 0.9973], ["Ga", 0.6603, 0.829, 0.9983], ["Ga", 0.5045, 0.0005, 0.001], ["Ga", 0.6657, 0.3397, 0.0015], ["Ga", 0.8333, 0.6634, 0.9966], ["Ga", 0.8318, 0.17, 0.0095], ["N", 0.1667, 0.6657, 0.0131], ["N", 0.3385, 0.0005, 0.014], ["N", 0.1624, 0.1669, 0.0115], ["N", 0.3302, 0.4986, 0.0127], ["N", 0.498, 0.8308, 0.0132], ["N", 0.491, 0.3297, 0.0117], ["N", 0.6666, 0.6647, 0.0106], ["N", 0.8285, 0.9985, 0.0123], ["N", 0.6652, 0.1714, 0.0143], ["N", 0.8338, 0.5042, 0.0138], ["N", 0.0001, 0.8357, 0.011], ["N", 0.0025, 0.3364, 0.0124], ["Ga", 0.1675, 0.665, 0.0516], ["Ga", 0.3358, 0.0025, 0.052], ["Ga", 0.1663, 0.167, 0.0497], ["Ga", 0.3337, 0.4996, 0.0504], ["Ga", 0.4999, 0.8324, 0.0508], ["Ga", 0.4977, 0.3333, 0.05], ["Ga", 0.6662, 0.6652, 0.0494], ["Ga", 0.8326, 0.9964, 0.0513], ["Ga", 0.6641, 0.1675, 0.0525], ["Ga", 0.8335, 0.5014, 0.051], ["Ga", 0.9971, 0.833, 0.0506], ["Ga", 0.0042, 0.3368, 0.0515], ["N", 0.0, 0.5, 0.0635], ["N", 0.1667, 0.8333, 0.0635], ["N", 0.0, 0.0, 0.0635], ["N", 0.1667, 0.3333, 0.0635], ["N", 0.3333, 0.6667, 0.0635], ["N", 0.3333, 0.1667, 0.0635], ["N", 0.5, 0.5, 0.0635], ["N", 0.6667, 0.8333, 0.0635], ["N", 0.5, 0.0, 0.0635], ["N", 0.6667, 0.3333, 0.0635], ["N", 0.8333, 0.6667, 0.0635], ["N", 0.8333, 0.1667, 0.0635], ["Ga", 0.0, 0.5, 0.102], ["Ga", 0.1667, 0.8333, 0.102], ["Ga", 0.0, 0.0, 0.102], ["Ga", 0.1667, 0.3333, 0.102], ["Ga", 0.3333, 0.6667, 0.102], ["Ga", 0.3333, 0.1667, 0.102], ["Ga", 0.5, 0.5, 0.102], ["Ga", 0.6667, 0.8333, 0.102], ["Ga", 0.5, 0.0, 0.102], ["Ga", 0.6667, 0.3333, 0.102], ["Ga", 0.8333, 0.6667, 0.102], ["Ga", 0.8333, 0.1667, 0.102], ["N", 0.1667, 0.6667, 0.1145], ["N", 0.3333, 1.0, 0.1145], ["N", 0.1667, 0.1667, 0.1145], ["N", 0.3333, 0.5, 0.1145], ["N", 0.5, 0.8333, 0.1145], ["N", 0.5, 0.3333, 0.1145], ["N", 0.6667, 0.6667, 0.1145], ["N", 0.8333, 1.0, 0.1145], ["N", 0.6667, 0.1667, 0.1145], ["N", 0.8333, 0.5, 0.1145], ["N", 0.0, 0.8333, 0.1145], ["N", 1.0, 0.3333, 0.1145], ["Ga", 0.1667, 0.6667, 0.153], ["Ga", 0.3333, 1.0, 0.153], ["Ga", 0.1667, 0.1667, 0.153], ["Ga", 0.3333, 0.5, 0.153], ["Ga", 0.5, 0.8333, 0.153], ["Ga", 0.5, 0.3333, 0.153], ["Ga", 0.6667, 0.6667, 0.153], ["Ga", 0.8333, 1.0, 0.153], ["Ga", 0.6667, 0.1667, 0.153], ["Ga", 0.8333, 0.5, 0.153], ["Ga", 0.0, 0.8333, 0.153], ["Ga", 1.0, 0.3333, 0.153], ["N", 0.0, 0.5, 0.1655], ["N", 0.1667, 0.8333, 0.1655], ["N", 0.0, 0.0, 0.1655], ["N", 0.1667, 0.3333, 0.1655], ["N", 0.3333, 0.6667, 0.1655], ["N", 0.3333, 0.1667, 0.1655], ["N", 0.5, 0.5, 0.1655], ["N", 0.6667, 0.8333, 0.1655], ["N", 0.5, 0.0, 0.1655], ["N", 0.6667, 0.3333, 0.1655], ["N", 0.8333, 0.6667, 0.1655], ["N", 0.8333, 0.1667, 0.1655], ["Ga", 0.0, 0.5, 0.2039], ["Ga", 0.1667, 0.8333, 0.2039], ["Ga", 0.0, 0.0, 0.2039], ["Ga", 0.1667, 0.3333, 0.2039], ["Ga", 0.3333, 0.6667, 0.2039], ["Ga", 0.3333, 0.1667, 0.2039], ["Ga", 0.5, 0.5, 0.2039], ["Ga", 0.6667, 0.8333, 0.2039], ["Ga", 0.5, 0.0, 0.2039], ["Ga", 0.6667, 0.3333, 0.2039], ["Ga", 0.8333, 0.6667, 0.2039], ["Ga", 0.8333, 0.1667, 0.2039], ["N", 0.1667, 0.6667, 0.2165], ["N", 0.3333, 1.0, 0.2165], ["N", 0.1667, 0.1667, 0.2165], ["N", 0.3333, 0.5, 0.2165], ["N", 0.5, 0.8333, 0.2165], ["N", 0.5, 0.3333, 0.2165], ["N", 0.6667, 0.6667, 0.2165], ["N", 0.8333, 1.0, 0.2165], ["N", 0.6667, 0.1667, 0.2165], ["N", 0.8333, 0.5, 0.2165], ["N", 0.0, 0.8333, 0.2165], ["N", 1.0, 0.3333, 0.2165], ["H", 0.3333, 1.0, 0.2365], ["H", 0.1667, 0.1667, 0.2365], ["H", 0.3333, 0.5, 0.2365], ["H", 0.5, 0.8333, 0.2365], ["H", 0.6667, 0.6667, 0.2365], ["H", 0.6667, 0.1667, 0.2365], ["H", 0.8333, 0.5, 0.2365], ["H", 0.0, 0.8333, 0.2365], ["H", 1.0, 0.3333, 0.2365], ["O", 0.8253, 0.6037, 0.7148], ["Sr", 0.0773, 0.1495, 0.6155], ["Sr", 0.7661, 0.7943, 0.6162], ["Sr", 0.1479, 0.8897, 0.6139], ["O", 0.7426, 0.7181, 0.83], ["Sr", 0.223, 0.0983, 0.8094], ["O", 0.9896, 0.2873, 0.853], ["O", 0.1547, 0.3395, 0.5871], ["O", 0.2733, 0.6208, 0.7039], ["O", 0.0848, 0.214, 0.7982], ["O", 0.5964, 0.0296, 0.6843], ["O", 0.2321, 0.7329, 0.7585], ["O", 0.6831, 0.4517, 0.9178], ["O", 0.3719, 0.9032, 0.6283], ["Ta", 0.251, 0.003, 0.8715], ["O", 0.7339, 0.424, 0.8198], ["O", 0.9818, 0.9477, 0.588], ["O", 0.6846, 0.356, 0.586], ["Ta", 0.8436, 0.4967, 0.6068], ["Sr", 0.4964, 0.1744, 0.9387], ["O", 0.2014, 0.9986, 0.7589], ["O", 0.6434, 0.8336, 0.9626], ["O", 0.176, 0.3549, 0.9616], ["O", 0.4256, 0.1225, 0.8907], ["Sr", 0.6696, 0.1784, 0.7187], ["O", 0.2312, 0.3479, 0.651], ["Sr", 0.8156, 0.0851, 0.9474], ["Sr", 0.2363, 0.3642, 0.8709], ["O", 0.4907, 0.0392, 0.7516], ["O", 0.5036, 0.3442, 0.6571], ["O", 0.6755, 0.3602, 0.9667], ["O", 0.1753, 0.4601, 0.9101], ["Sr", 0.5729, 0.0297, 0.8765], ["O", 0.3182, 0.8706, 0.8658], ["O", 0.2918, 0.09, 0.9651], ["O", 0.2353, 0.0879, 0.6469], ["Sr", 0.5444, 0.503, 0.803], ["Sr", 0.3401, 0.5073, 0.6131], ["O", 0.5519, 0.0146, 0.9664], ["O", 0.3416, 0.947, 0.8014], ["Ta", 0.3155, 0.2537, 0.6656], ["Sr", 0.4134, 0.8174, 0.6719], ["O", 0.3313, 0.7008, 0.5861], ["Sr", 0.3333, 0.2386, 0.7439], ["Sr", 0.9434, 0.3781, 0.8928], ["O", 0.34, 0.8783, 0.932], ["O", 0.319, 0.5164, 0.792], ["Sr", 0.1288, 0.3852, 0.6945], ["Ta", 0.3136, 0.4793, 0.9366], ["Sr", 0.6109, 0.2205, 0.7897], ["Ta", 0.4744, 0.8482, 0.6051], ["Ta", 0.8326, 0.4731, 0.9414], ["Ta", 0.6292, 0.7193, 0.8557], ["Sr", 0.3738, 0.6269, 0.7451], ["Sr", 0.8808, 0.077, 0.8297], ["Sr", 0.5017, 0.192, 0.616], ["O", 0.4629, 0.5471, 0.8499], ["Sr", 0.7674, 0.4684, 0.6716], ["O", 0.5673, 0.5533, 0.7528], ["Sr", 0.9272, 0.71, 0.8725], ["O", 0.5144, 0.5142, 0.5889], ["O", 0.9922, 0.5482, 0.8536], ["O", 0.7913, 0.2083, 0.8125], ["O", 0.1142, 0.9195, 0.8971], ["O", 0.7659, 0.4164, 0.7575], ["O", 0.7133, 0.7025, 0.8857], ["O", 0.8923, 0.3544, 0.6967], ["O", 0.9977, 0.5112, 0.5884], ["O", 0.6227, 0.9589, 0.9176], ["O", 0.7344, 0.2858, 0.864], ["Sr", 0.7874, 0.1528, 0.6562], ["O", 0.8675, 0.0194, 0.6377], ["O", 0.8366, 0.6459, 0.5865], ["O", 0.2805, 0.1769, 0.8552], ["O", 0.4664, 0.5004, 0.9619], ["O", 0.3385, 0.6684, 0.9638], ["O", 0.6357, 0.8534, 0.586], ["O", 0.9674, 0.5975, 0.9141], ["O", 0.1231, 0.4052, 0.7505], ["O", 0.773, 0.3457, 0.6326], ["O", 0.2967, 0.1131, 0.5888], ["Ta", 0.6796, 0.489, 0.7367], ["O", 0.5626, 0.3343, 0.7169], ["Sr", 0.5511, 0.3651, 0.879], ["Sr", 0.0937, 0.8879, 0.9442], ["O", 0.9888, 0.5139, 0.9651], ["O", 0.846, 0.6574, 0.9606], ["O", 0.9663, 0.9948, 0.962], ["O", 0.4366, 0.6757, 0.9201], ["Sr", 0.1857, 0.7268, 0.8268], ["Sr", 0.215, 0.6942, 0.9029], ["Sr", 0.0128, 0.5496, 0.7335], ["O", 0.5248, 0.0224, 0.586], ["O", 0.508, 0.7553, 0.633], ["O", 0.8132, 0.2962, 0.9312], ["O", 0.2586, 0.2528, 0.7003], ["Sr", 0.6583, 0.6531, 0.9332], ["O", 0.6473, 0.8955, 0.8511], ["Ta", 0.4832, 0.8434, 0.9425], ["O", 0.1183, 0.8986, 0.8423], ["Ta", 0.3141, 0.9238, 0.7658], ["Ta", 0.1307, 0.3935, 0.7875], ["Ta", 0.8567, 0.3717, 0.8347], ["O", 0.3757, 0.3937, 0.9126], ["O", 0.036, 0.4723, 0.8042], ["O", 0.8937, 0.6302, 0.6348], ["O", 0.4274, 0.2721, 0.7872]]}, "structure_after_r2scan": {"lattice_angstrom": [[9.567, 5.524, 0.0], [-9.567, 5.524, 0.0], [0.0, 0.0, 50.94]], "sites_fractional": [["Ga", 0.9976, 0.4994, 0.5514], ["Ga", 0.1671, 0.8336, 0.543], ["Ga", 0.0007, 0.9936, 0.5538], ["Ga", 0.1669, 0.3327, 0.5528], ["Ga", 0.3342, 0.6667, 0.5497], ["Ga", 0.3268, 0.1615, 0.5545], ["Ga", 0.5012, 0.4987, 0.5542], ["Ga", 0.6625, 0.8328, 0.5512], ["Ga", 0.504, 0.003, 0.5504], ["Ga", 0.6659, 0.3378, 0.5503], ["Ga", 0.8298, 0.6631, 0.5511], ["Ga", 0.834, 0.1668, 0.5447], ["N", 0.1651, 0.6637, 0.538], ["N", 0.336, 0.0006, 0.5379], ["N", 0.1628, 0.1629, 0.5394], ["N", 0.3335, 0.5001, 0.5389], ["N", 0.4984, 0.8347, 0.5373], ["N", 0.4941, 0.3283, 0.5392], ["N", 0.6662, 0.6682, 0.5387], ["N", 0.8345, 0.9987, 0.539], ["N", 0.668, 0.1698, 0.5377], ["N", 0.8345, 0.5002, 0.5373], ["N", 0.9978, 0.8295, 0.5375], ["N", 0.0003, 0.3356, 0.5383], ["Ga", 0.1665, 0.6644, 0.4991], ["Ga", 0.3359, 0.0032, 0.4994], ["Ga", 0.1665, 0.1662, 0.5012], ["Ga", 0.3342, 0.4993, 0.5007], ["Ga", 0.5001, 0.8335, 0.4996], ["Ga", 0.4981, 0.3329, 0.501], ["Ga", 0.6655, 0.6658, 0.5006], ["Ga", 0.8338, 0.9979, 0.4999], ["Ga", 0.6658, 0.1677, 0.4992], ["Ga", 0.8334, 0.5002, 0.4998], ["Ga", 0.9971, 0.8328, 0.4992], ["Ga", 0.0023, 0.3352, 0.4996], ["N", 0.0, 0.5, 0.4872], ["N", 0.1667, 0.8333, 0.4872], ["N", 0.0, 0.0, 0.4872], ["N", 0.1667, 0.3333, 0.4872], ["N", 0.3333, 0.6667, 0.4872], ["N", 0.3333, 0.1667, 0.4872], ["N", 0.5, 0.5, 0.4872], ["N", 0.6667, 0.8333, 0.4872], ["N", 0.5, 0.0, 0.4872], ["N", 0.6667, 0.3333, 0.4872], ["N", 0.8333, 0.6667, 0.4872], ["N", 0.8333, 0.1667, 0.4872], ["Ga", 0.0, 0.5, 0.4488], ["Ga", 0.1667, 0.8333, 0.4488], ["Ga", 0.0, 0.0, 0.4488], ["Ga", 0.1667, 0.3333, 0.4488], ["Ga", 0.3333, 0.6667, 0.4488], ["Ga", 0.3333, 0.1667, 0.4488], ["Ga", 0.5, 0.5, 0.4488], ["Ga", 0.6667, 0.8333, 0.4488], ["Ga", 0.5, 0.0, 0.4488], ["Ga", 0.6667, 0.3333, 0.4488], ["Ga", 0.8333, 0.6667, 0.4488], ["Ga", 0.8333, 0.1667, 0.4488], ["N", 0.1667, 0.6667, 0.4363], ["N", 0.3333, 1.0, 0.4363], ["N", 0.1667, 0.1667, 0.4363], ["N", 0.3333, 0.5, 0.4363], ["N", 0.5, 0.8333, 0.4363], ["N", 0.5, 0.3333, 0.4363], ["N", 0.6667, 0.6667, 0.4363], ["N", 0.8333, 1.0, 0.4363], ["N", 0.6667, 0.1667, 0.4363], ["N", 0.8333, 0.5, 0.4363], ["N", 0.0, 0.8333, 0.4363], ["N", 1.0, 0.3333, 0.4363], ["Ga", 0.1667, 0.6667, 0.3978], ["Ga", 0.3333, 1.0, 0.3978], ["Ga", 0.1667, 0.1667, 0.3978], ["Ga", 0.3333, 0.5, 0.3978], ["Ga", 0.5, 0.8333, 0.3978], ["Ga", 0.5, 0.3333, 0.3978], ["Ga", 0.6667, 0.6667, 0.3978], ["Ga", 0.8333, 1.0, 0.3978], ["Ga", 0.6667, 0.1667, 0.3978], ["Ga", 0.8333, 0.5, 0.3978], ["Ga", 0.0, 0.8333, 0.3978], ["Ga", 1.0, 0.3333, 0.3978], ["N", 0.0, 0.5, 0.3853], ["N", 0.1667, 0.8333, 0.3853], ["N", 0.0, 0.0, 0.3853], ["N", 0.1667, 0.3333, 0.3853], ["N", 0.3333, 0.6667, 0.3853], ["N", 0.3333, 0.1667, 0.3853], ["N", 0.5, 0.5, 0.3853], ["N", 0.6667, 0.8333, 0.3853], ["N", 0.5, 0.0, 0.3853], ["N", 0.6667, 0.3333, 0.3853], ["N", 0.8333, 0.6667, 0.3853], ["N", 0.8333, 0.1667, 0.3853], ["Ga", 0.0, 0.5, 0.3469], ["Ga", 0.1667, 0.8333, 0.3469], ["Ga", 0.0, 0.0, 0.3469], ["Ga", 0.1667, 0.3333, 0.3469], ["Ga", 0.3333, 0.6667, 0.3469], ["Ga", 0.3333, 0.1667, 0.3469], ["Ga", 0.5, 0.5, 0.3469], ["Ga", 0.6667, 0.8333, 0.3469], ["Ga", 0.5, 0.0, 0.3469], ["Ga", 0.6667, 0.3333, 0.3469], ["Ga", 0.8333, 0.6667, 0.3469], ["Ga", 0.8333, 0.1667, 0.3469], ["N", 0.1667, 0.6667, 0.3343], ["N", 0.3333, 1.0, 0.3343], ["N", 0.1667, 0.1667, 0.3343], ["N", 0.3333, 0.5, 0.3343], ["N", 0.5, 0.8333, 0.3343], ["N", 0.5, 0.3333, 0.3343], ["N", 0.6667, 0.6667, 0.3343], ["N", 0.8333, 1.0, 0.3343], ["N", 0.6667, 0.1667, 0.3343], ["N", 0.8333, 0.5, 0.3343], ["N", 0.0, 0.8333, 0.3343], ["N", 1.0, 0.3333, 0.3343], ["H", 0.3333, 1.0, 0.3143], ["H", 0.1667, 0.1667, 0.3143], ["H", 0.3333, 0.5, 0.3143], ["H", 0.5, 0.8333, 0.3143], ["H", 0.6667, 0.6667, 0.3143], ["H", 0.6667, 0.1667, 0.3143], ["H", 0.8333, 0.5, 0.3143], ["H", 0.0, 0.8333, 0.3143], ["H", 1.0, 0.3333, 0.3143], ["Ga", 0.9973, 0.5009, 0.9996], ["Ga", 0.173, 0.8361, 0.0068], ["Ga", 0.0007, 0.0051, 0.9973], ["Ga", 0.1722, 0.3364, 0.9971], ["Ga", 0.3353, 0.6726, 0.9998], ["Ga", 0.3274, 0.1567, 0.9974], ["Ga", 0.4959, 0.4983, 0.9971], ["Ga", 0.6634, 0.8289, 0.9999], ["Ga", 0.5079, 0.0006, 0.0], ["Ga", 0.6671, 0.3396, 0.0007], ["Ga", 0.8352, 0.6631, 0.9965], ["Ga", 0.8333, 0.17, 0.0095], ["N", 0.1648, 0.6646, 0.0133], ["N", 0.3419, 0.0003, 0.0138], ["N", 0.1667, 0.1684, 0.0114], ["N", 0.333, 0.5035, 0.0117], ["N", 0.5027, 0.8344, 0.014], ["N", 0.4923, 0.3297, 0.0112], ["N", 0.6683, 0.6629, 0.011], ["N", 0.832, 0.9997, 0.0127], ["N", 0.6669, 0.1721, 0.014], ["N", 0.8344, 0.5033, 0.0135], ["N", 0.0019, 0.8358, 0.011], ["N", 0.0053, 0.3359, 0.0122], ["Ga", 0.167, 0.665, 0.0515], ["Ga", 0.3363, 0.0024, 0.0517], ["Ga", 0.1671, 0.1674, 0.0496], ["Ga", 0.3341, 0.5004, 0.0499], ["Ga", 0.5002, 0.8332, 0.0511], ["Ga", 0.4978, 0.3332, 0.0497], ["Ga", 0.6664, 0.6646, 0.0496], ["Ga", 0.833, 0.9969, 0.0514], ["Ga", 0.6639, 0.1675, 0.0522], ["Ga", 0.8334, 0.5012, 0.0508], ["Ga", 0.9976, 0.8329, 0.0505], ["Ga", 0.0046, 0.3369, 0.0513], ["N", 0.0, 0.5, 0.0635], ["N", 0.1667, 0.8333, 0.0635], ["N", 0.0, 0.0, 0.0635], ["N", 0.1667, 0.3333, 0.0635], ["N", 0.3333, 0.6667, 0.0635], ["N", 0.3333, 0.1667, 0.0635], ["N", 0.5, 0.5, 0.0635], ["N", 0.6667, 0.8333, 0.0635], ["N", 0.5, 0.0, 0.0635], ["N", 0.6667, 0.3333, 0.0635], ["N", 0.8333, 0.6667, 0.0635], ["N", 0.8333, 0.1667, 0.0635], ["Ga", 0.0, 0.5, 0.102], ["Ga", 0.1667, 0.8333, 0.102], ["Ga", 0.0, 0.0, 0.102], ["Ga", 0.1667, 0.3333, 0.102], ["Ga", 0.3333, 0.6667, 0.102], ["Ga", 0.3333, 0.1667, 0.102], ["Ga", 0.5, 0.5, 0.102], ["Ga", 0.6667, 0.8333, 0.102], ["Ga", 0.5, 0.0, 0.102], ["Ga", 0.6667, 0.3333, 0.102], ["Ga", 0.8333, 0.6667, 0.102], ["Ga", 0.8333, 0.1667, 0.102], ["N", 0.1667, 0.6667, 0.1145], ["N", 0.3333, 1.0, 0.1145], ["N", 0.1667, 0.1667, 0.1145], ["N", 0.3333, 0.5, 0.1145], ["N", 0.5, 0.8333, 0.1145], ["N", 0.5, 0.3333, 0.1145], ["N", 0.6667, 0.6667, 0.1145], ["N", 0.8333, 1.0, 0.1145], ["N", 0.6667, 0.1667, 0.1145], ["N", 0.8333, 0.5, 0.1145], ["N", 0.0, 0.8333, 0.1145], ["N", 1.0, 0.3333, 0.1145], ["Ga", 0.1667, 0.6667, 0.153], ["Ga", 0.3333, 1.0, 0.153], ["Ga", 0.1667, 0.1667, 0.153], ["Ga", 0.3333, 0.5, 0.153], ["Ga", 0.5, 0.8333, 0.153], ["Ga", 0.5, 0.3333, 0.153], ["Ga", 0.6667, 0.6667, 0.153], ["Ga", 0.8333, 1.0, 0.153], ["Ga", 0.6667, 0.1667, 0.153], ["Ga", 0.8333, 0.5, 0.153], ["Ga", 0.0, 0.8333, 0.153], ["Ga", 1.0, 0.3333, 0.153], ["N", 0.0, 0.5, 0.1655], ["N", 0.1667, 0.8333, 0.1655], ["N", 0.0, 0.0, 0.1655], ["N", 0.1667, 0.3333, 0.1655], ["N", 0.3333, 0.6667, 0.1655], ["N", 0.3333, 0.1667, 0.1655], ["N", 0.5, 0.5, 0.1655], ["N", 0.6667, 0.8333, 0.1655], ["N", 0.5, 0.0, 0.1655], ["N", 0.6667, 0.3333, 0.1655], ["N", 0.8333, 0.6667, 0.1655], ["N", 0.8333, 0.1667, 0.1655], ["Ga", 0.0, 0.5, 0.2039], ["Ga", 0.1667, 0.8333, 0.2039], ["Ga", 0.0, 0.0, 0.2039], ["Ga", 0.1667, 0.3333, 0.2039], ["Ga", 0.3333, 0.6667, 0.2039], ["Ga", 0.3333, 0.1667, 0.2039], ["Ga", 0.5, 0.5, 0.2039], ["Ga", 0.6667, 0.8333, 0.2039], ["Ga", 0.5, 0.0, 0.2039], ["Ga", 0.6667, 0.3333, 0.2039], ["Ga", 0.8333, 0.6667, 0.2039], ["Ga", 0.8333, 0.1667, 0.2039], ["N", 0.1667, 0.6667, 0.2165], ["N", 0.3333, 1.0, 0.2165], ["N", 0.1667, 0.1667, 0.2165], ["N", 0.3333, 0.5, 0.2165], ["N", 0.5, 0.8333, 0.2165], ["N", 0.5, 0.3333, 0.2165], ["N", 0.6667, 0.6667, 0.2165], ["N", 0.8333, 1.0, 0.2165], ["N", 0.6667, 0.1667, 0.2165], ["N", 0.8333, 0.5, 0.2165], ["N", 0.0, 0.8333, 0.2165], ["N", 1.0, 0.3333, 0.2165], ["H", 0.3333, 1.0, 0.2365], ["H", 0.1667, 0.1667, 0.2365], ["H", 0.3333, 0.5, 0.2365], ["H", 0.5, 0.8333, 0.2365], ["H", 0.6667, 0.6667, 0.2365], ["H", 0.6667, 0.1667, 0.2365], ["H", 0.8333, 0.5, 0.2365], ["H", 0.0, 0.8333, 0.2365], ["H", 1.0, 0.3333, 0.2365], ["O", 0.8485, 0.6061, 0.7147], ["Sr", 0.0865, 0.1465, 0.6156], ["Sr", 0.7706, 0.7965, 0.617], ["Sr", 0.149, 0.8838, 0.6153], ["O", 0.7511, 0.7198, 0.8271], ["Sr", 0.2263, 0.0862, 0.8073], ["O", 0.998, 0.2796, 0.8523], ["O", 0.1515, 0.337, 0.5875], ["O", 0.2671, 0.6071, 0.7036], ["O", 0.0862, 0.2009, 0.7974], ["O", 0.6031, 0.0278, 0.6834], ["O", 0.258, 0.7259, 0.7573], ["O", 0.6892, 0.4557, 0.9166], ["O", 0.3712, 0.8954, 0.6284], ["Ta", 0.2574, 0.9954, 0.8703], ["O", 0.736, 0.4108, 0.8214], ["O", 0.9855, 0.9446, 0.588], ["O", 0.6857, 0.3537, 0.5857], ["Ta", 0.8447, 0.4978, 0.6064], ["Sr", 0.494, 0.1768, 0.9366], ["O", 0.2048, 0.9736, 0.7593], ["O", 0.6506, 0.83, 0.9646], ["O", 0.1815, 0.3472, 0.9609], ["O", 0.435, 0.122, 0.8877], ["Sr", 0.6901, 0.176, 0.7184], ["O", 0.2342, 0.3409, 0.6514], ["Sr", 0.8303, 0.0911, 0.9476], ["Sr", 0.2431, 0.3515, 0.8678], ["O", 0.4948, 0.0488, 0.7496], ["O", 0.5114, 0.3486, 0.6558], ["O", 0.6742, 0.3571, 0.9657], ["O", 0.1875, 0.4482, 0.908], ["Sr", 0.5708, 0.0076, 0.8809], ["O", 0.3167, 0.8554, 0.8669], ["O", 0.2937, 0.0801, 0.965], ["O", 0.2455, 0.0856, 0.6471], ["Sr", 0.5524, 0.4931, 0.8014], ["Sr", 0.3385, 0.5035, 0.6138], ["O", 0.5664, 0.0221, 0.9655], ["O", 0.3617, 0.9396, 0.8012], ["Ta", 0.3256, 0.2525, 0.6655], ["Sr", 0.417, 0.8135, 0.6724], ["O", 0.3327, 0.6962, 0.5862], ["Sr", 0.3627, 0.2084, 0.741], ["Sr", 0.9544, 0.3718, 0.8922], ["O", 0.3983, 0.9077, 0.9231], ["O", 0.3237, 0.4963, 0.79], ["Sr", 0.1286, 0.368, 0.6948], ["Ta", 0.3197, 0.4525, 0.9342], ["Sr", 0.6196, 0.2122, 0.79], ["Ta", 0.4756, 0.8438, 0.6052], ["Ta", 0.8321, 0.4667, 0.9403], ["Ta", 0.6384, 0.7131, 0.8536], ["Sr", 0.3783, 0.5994, 0.7439], ["Sr", 0.8833, 0.066, 0.8292], ["Sr", 0.5042, 0.1919, 0.6158], ["O", 0.4756, 0.536, 0.8488], ["Sr", 0.7751, 0.466, 0.6716], ["O", 0.5855, 0.5494, 0.7515], ["Sr", 0.9394, 0.7041, 0.8724], ["O", 0.505, 0.5018, 0.5889], ["O", 0.9965, 0.5381, 0.8537], ["O", 0.8076, 0.206, 0.8106], ["O", 0.122, 0.9212, 0.8966], ["O", 0.7755, 0.4068, 0.7569], ["O", 0.7261, 0.7004, 0.8836], ["O", 0.899, 0.3457, 0.6937], ["O", 0.999, 0.5151, 0.5879], ["O", 0.6564, 0.9341, 0.9183], ["O", 0.7454, 0.2687, 0.8638], ["Sr", 0.793, 0.1541, 0.655], ["O", 0.877, 0.0195, 0.6377], ["O", 0.8278, 0.6416, 0.5864], ["O", 0.2821, 0.1649, 0.8528], ["O", 0.4702, 0.4974, 0.9614], ["O", 0.3409, 0.7271, 0.9661], ["O", 0.6375, 0.8494, 0.5862], ["O", 0.9758, 0.593, 0.9143], ["O", 0.1199, 0.3956, 0.7499], ["O", 0.7752, 0.3467, 0.6319], ["O", 0.2983, 0.1099, 0.5886], ["Ta", 0.7, 0.4876, 0.7358], ["O", 0.5899, 0.3375, 0.7141], ["Sr", 0.5726, 0.3599, 0.8752], ["Sr", 0.0882, 0.8903, 0.9438], ["O", 0.983, 0.497, 0.9648], ["O", 0.8521, 0.6579, 0.9605], ["O", 0.9736, 0.9988, 0.9624], ["O", 0.433, 0.6565, 0.9251], ["Sr", 0.196, 0.7183, 0.8274], ["Sr", 0.2252, 0.6878, 0.9065], ["Sr", 0.0413, 0.5588, 0.7308], ["O", 0.5277, 0.0191, 0.5863], ["O", 0.5119, 0.7533, 0.6331], ["O", 0.8099, 0.291, 0.9292], ["O", 0.2749, 0.2491, 0.7006], ["Sr", 0.6701, 0.6641, 0.9322], ["O", 0.6451, 0.8848, 0.8507], ["Ta", 0.5029, 0.8491, 0.9431], ["O", 0.1264, 0.8884, 0.8413], ["Ta", 0.3295, 0.9138, 0.7657], ["Ta", 0.133, 0.3806, 0.7867], ["Ta", 0.867, 0.3616, 0.8346], ["O", 0.3765, 0.3618, 0.9112], ["O", 0.0501, 0.4666, 0.8052], ["O", 0.9028, 0.633, 0.6342], ["O", 0.4343, 0.2614, 0.7853]]}, "definitions": "The barrier for holes is the channel's valence edge less the insulator's, and that for electrons is the insulator's conduction edge less the channel's. By our own rule, the glass's valence edge passes over one filled level for every 20 anions, which in oxides usually puts it 0.2 to 0.7 eV under the highest, and with nitrogen can put it further. Its conduction edge passes over up to as many empty levels that are spread over fewer than ten atoms.", "run_times": ["r²SCAN and HSE06 on the channel's crystal (4 atoms): 11 s on 16 vCPUs (Intel Xeon).", "melt, quench and vibrations of the glass with PET-MAD, 6 runs (98 atoms): 1,728 to 2,597 s each on 4 vCPUs (AMD EPYC).", "r²SCAN relaxation of the glass in the DFT code, 6 runs (98 atoms): 330 to 1,029 s each on 16 vCPUs (AMD EPYC, Intel Xeon).", "levels of the glass in the DFT code, once with HSE06 and twice with dielectric-dependent PBE0, 6 runs (98 atoms): 235 to 674 s each on 16 vCPUs (AMD EPYC, Intel Xeon).", "melt and quench of the insulator on the channel with PET-MAD, 10 runs (275 atoms): 789 to 1,311 s each on 16 vCPUs (AMD EPYC, Intel Xeon).", "r²SCAN relaxation of the stack in the DFT code, 10 runs (365 atoms): 543 to 1,042 s each on 16 vCPUs (AMD EPYC, Intel Xeon)."]}